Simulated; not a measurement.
{"formula": "La2RhAgBi4", "space_group": "P-4m2", "property": "plasma frequency and Fermi velocity", "method": {"name": "r²SCAN+rVV10", "program": "The DFT code and BoltzTraP2 26.3.1", "known_error": "In our tests on 28 metals, its plasma frequencies missed the measured ones by 13% in the median and were mostly too high, most of all in the magnets Fe and FeSn, at 1.7 and 2.6 times the measured."}, "notes": ["BoltzTraP2 interpolated the bands from 1560 irreducible k-points. The sums over the Fermi surface are at 300 K, without spin–orbit coupling. The plasma frequency is Drude's, unscreened. All electrons are taken to have one mean free path λ, which isn't calculated. Correlations that make electrons heavier are left out."], "structure": {"cell": {"a": 4.662, "c": 10.043}, "sites": [["La", "2g", 0, 0.5, 0.2393], ["Rh", "1a", 0, 0, 0], ["Ag", "1b", 0.5, 0.5, 0], ["Bi", "1c", 0.5, 0.5, 0.5], ["Bi", "1d", 0, 0, 0.5], ["Bi", "2g", 0, 0.5, 0.8433]], "relaxed_in": "r²SCAN+rVV10", "starting_structure": "a calculated one from the Open Quantum Materials Database"}, "values": {"plasma_frequency_eV": 3.6, "rms_fermi_velocity_1e5_m_per_s": 4.87, "resistivity_times_mean_free_path_1e-16_ohm_m2": 20.3, "lowest_plasma_frequency_eV": 2.14, "highest_plasma_frequency_eV": 4.14, "resistivity_times_mean_free_path_along_best_axis_1e-16_ohm_m2": 15.5, "resistivity_times_mean_free_path_along_worst_axis_1e-16_ohm_m2": 52.1}, "ground_state": {"method": "r²SCAN+rVV10", "program": "dft", "energy_above_hull_meV_per_atom": 85, "magnetic_order": "none"}, "notes_on_the_results": {"notes": ["The plasma frequency is 4.14 eV in the ab plane and 2.14 along c, with a root mean square of 3.60. On their own k-mesh, these sums have 0.57 states per eV and atom at the Fermi level.", "The resistivity times λ is 15.5 × 10⁻¹⁶ Ω m² in the ab plane and 52.1 along c, with a harmonic mean of 20.3."]}, "run_times": {"this_property": ["r²SCAN+rVV10 single point with band energies (8 atoms, 196 k-points, bands at 50 k-points): 29 s on 4 vCPUs (AMD EPYC).", "r²SCAN+rVV10 single point with band energies, 8 runs (8 atoms, 196 k-points): from 13 s (bands at 105 k-points) to 61 s (bands at 1,560 k-points) on 16 vCPUs (AMD EPYC), summing to 4.3 min.", "BoltzTraP2, band interpolation and Boltzmann transport, 5 runs (8 atoms, 5 bands): from 4 s (50 irreducible k-points) to 25 s (1,560 irreducible k-points) on 4 vCPUs (AMD EPYC), summing to 50 s.", "Together these used 74 vCPU-minutes."]}}